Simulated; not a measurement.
{"formula": "MgZrO3", "space_group": "R3c", "property": "Pockels effect", "method": {"name": "r²SCAN perturbation theory for χ⁽²⁾, the Raman tensors, the Born charges and the vibrations at Γ, in a clamped cell at 0 K and at low optical frequency", "program": "The DFT code, with our own scripts for combining those by Veithen, Gonze and Ghosez's formula", "known_error": "In our tests on ten bulk crystals with gaps over 1.5 eV in r²SCAN, a main entry was typically 16% from the measured one and 0.6 to 1.3 times it, but three or four times off against films of AlN and GaN, and other entries were rougher."}, "notes": ["r is in Voigt's notation, with x along a and z along c. Symmetry gives the entries that aren't listed, and all change sign in the inverted crystal.", "Each largest value is over all polarisations of the light and directions of the field. The field's sense, which isn't given, is the one that makes r positive, and its parts' signs follow that.", "A field E changes the refractive index n by −n³rE/2.", "The remaining notes are on the crystal's structure and ground state.", "The gap in r²SCAN is typically 20 to 30% too narrow, by our tests."], "caution": "The crystal's structure or ground state is in some doubt; see the notes after the results.", "values": {"largest_r_pm_per_V": 9.28, "largest_n3r_pm_per_V": 71.8, "largest_n3r_over_the_permittivity_along_the_field_pm_per_V": 3.85, "of_the_largest_r": {"light_polarised": "along c", "field": "along c", "electrons_part_pm_per_V": 2.08, "ions_part_pm_per_V": 7.2, "clamped_permittivity_along_the_field": 18.6, "vibrations_that_give_most": [{"frequency_cm-1": 248, "part_pm_per_V": 4.26, "kinetic_energy": "47% on O, 42% on Zr and 12% on Mg"}, {"frequency_cm-1": 510, "part_pm_per_V": 2.31, "kinetic_energy": "98% on O"}]}, "r_pm_per_V": {"r33": 9.28, "r22": -1.78, "r51": 1.47, "r13": -0.54}, "electrons_parts_pm_per_V": {"r33": 2.08, "r22": -0.5, "r51": -0.16, "r13": -0.16}, "ions_parts_pm_per_V": {"r33": 7.2, "r22": -1.27, "r51": 1.63, "r13": -0.39}, "refractive_indices_for_light_polarised": {"across c": 2.017, "along c": 1.978}}, "structure": {"cell": {"a": 5.288, "c": 14.237}, "sites": [["Mg", "6a", 0, 0, 0], ["Zr", "6a", 0, 0, 0.2119], ["O", "18b", 0.0326, 0.3642, 0.2724]], "relaxed_in": "r²SCAN", "starting_structure": "a calculated one from the Alexandria database"}, "ground_state": {"method": "r²SCAN", "program": "dft", "energy_above_hull_meV_per_atom": 48, "magnetic_order": "none"}, "notes_on_the_results": {"notes": ["The electrons' response keeps r²SCAN's own gap, which is about 5.3 eV on its k-mesh, though a mesh can miss the band edges. The cell is clamped, as above its acoustic resonances, so the part that a piezoelectric strain adds is left out.", "The product n³r is largest for about the same light and field as r.", "The ratio of n³r to the clamped permittivity along the field is largest for about the same light and field as r.", "The remaining notes are on the crystal's structure and ground state.", "Learned potentials relaxed some other structures of this formula and put them higher, and DFT didn't calculate them, so one may still be lower."]}, "run_times": {"this_property": ["r²SCAN DFPT Raman tensors and χ⁽²⁾ with their ground state (10 atoms, 3×3×3 k-mesh, 4×4×4 k-mesh for the density and further k-points of its own for the field's response): 18 s on 16 vCPUs (AMD EPYC).", "r²SCAN DFPT Γ-point phonons, permittivity and Born charges with their ground state (10 atoms, 108 k-points, further k-points of its own for the field's response): 23 s on 4 vCPUs (AMD EPYC 9R45).", "Together these used 6.3 vCPU-minutes."]}}